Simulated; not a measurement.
{"formula": "Y4Ir2In5", "space_group": "P2/m", "property": "Bader charges", "method": {"name": "r²SCAN, with Bader's analysis of the density", "program": "our DFT code", "known_error": "In our tests on over 100 crystals, our DFT code's and VASP's mean charges of an element differed by 0.01 e in the median, and by about 0.3 e at most, in perchlorates, where our DFT code's match a calculation with all the electrons."}, "notes": ["Sites are numbered by element in the order of the structure's list, and are given only where an element's atoms differ by 0.05 e or more.", "A Bader charge is not an oxidation state: in a salt it's usually smaller, and in an alloy it also counts how the atoms share the space.", "Our own script averages the atoms' charges, and gives any maximum of the density on a bond between two like atoms of a non-metal or metalloid to those atoms.", "Electrons between the atoms, as in an electride, count as an atom's unless the density has a maximum there.", "The values leave out spin–orbit coupling."], "structure": {"cell": {"a": 7.671, "b": 3.627, "c": 9.631, "beta": 94.22}, "sites": [["Y", "2m", 0.282, 0, 0.5552], ["Y", "2m", 0.3277, 0, 0.1472], ["Ir", "2n", 0.4248, 0.5, 0.3581], ["In", "1b", 0, 0.5, 0], ["In", "2n", 0.0494, 0.5, 0.3222], ["In", "2n", 0.3219, 0.5, 0.846]], "relaxed_in": "r²SCAN", "starting_structure": "a calculated one from the Alexandria database"}, "values": {"mean_charges_e": {"Y": 1.62, "Ir": -1.83, "In": -0.56}, "charges_of_unlike_sites_e": {"Y1": 1.65, "Y2": 1.58}, "mean_basin_volumes_Å3": {"Y": 16.2, "Ir": 26.4, "In": 29.9}}, "ground_state": {"method": "r²SCAN", "program": "our DFT code", "energy_above_hull_meV_per_atom": 60, "magnetic_order": "none"}, "run_times": {"this_property": ["Our DFT code, r²SCAN single point with Bader charges (11 atoms, 320 k-points): 17 s on 16 vCPUs (AMD EPYC)."]}}